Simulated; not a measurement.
{"formula": "BiCu2O4", "space_group": "I4_1/a", "property": "orbital make-up of the electronic states", "method": {"name": "r²SCAN, with Löwdin's projections of the states", "program": "our DFT code", "known_error": "In our tests on 61 crystals, our DFT code and VASP agreed within 0.05 eV on a centre and 1 point on a share nine times in ten, but another choice of orbitals often changes a share by 10 to 60% of itself, and typically moves a centre by 0.1 eV, or by 0.3 for an early metal's d and 0.7 for a metal's p."}, "notes": ["Our DFT code projects the states on free atoms' orbitals, made orthogonal by Löwdin's method, and our own script averages over energy, so counts and shares are approximate.", "A shell's centre is the mean energy of the middle 80% of its filled states, over all its element's atoms, and its marks are the means around their 10% and 90% points. Its count includes its share of the bonds, so a formally empty shell has one too.", "What a shell has below the lowest energy that is counted, as in the 2s bands of N, O and F, is left out, so its count can be short.", "Energies are from the valence-band top, and states are counted down to −12 eV, or −17 for Bi 6s. A shell may have gaps between its marks, so its centre is a mean and needn't be a level. Weight in a distant band can pull a mark far out, and the centre too.", "The shares of the highest filled and the lowest empty state are means over any states that are degenerate with them. Those within 0.3 eV can differ, since a flatter band nearby can outweigh that state.", "The rest of the states lies in shells that aren't named, such as most elements' outer s, or in no orbital, as between the atoms. Most metals' empty p shells aren't projected on, so their neighbours' counts and shares take in part of that weight.", "These states are calculated without spin–orbit coupling, which would split Bi 6p.", "The remaining notes are on the crystal's structure and ground state.", "The ground state's two gaps alone don't show whether spin–orbit coupling has inverted the bands.", "r²SCAN can choose the wrong magnetic order, or give one to a crystal that really has none."], "caution": "The crystal's structure or ground state is in some doubt; see the notes after the results.", "values": {"filled_shells": {"Bi 6s": {"electrons_per_atom": 1.8, "centre_eV": -8.84, "lower_mark_eV": -10.4, "upper_mark_eV": -1.2}, "Bi 6p": {"electrons_per_atom": 1.3, "centre_eV": -4.42, "lower_mark_eV": -6.5, "upper_mark_eV": -2.0}, "Cu 3d": {"electrons_per_atom": 9.1, "centre_eV": -3.26, "lower_mark_eV": -5.7, "upper_mark_eV": -1.5}, "O 2p": {"electrons_per_atom": 5.0, "centre_eV": -3.76, "lower_mark_eV": -6.3, "upper_mark_eV": -1.1}}, "shares_within_0.3_eV_of_the_valence_band_top_percent": {"O 2p": 59, "Cu 3d": 32, "Bi 6s": 4, "Bi 6p": 1, "the rest": 4}, "shares_within_0.3_eV_of_the_conduction_band_bottom_percent": {"O 2p": 49, "Cu 3d": 40, "Bi 6p": 4, "Bi 6s": 1, "the rest": 6}, "shares_of_the_highest_filled_state_percent": {"O 2p": 59, "Cu 3d": 32, "Bi 6s": 6, "the rest": 3}, "shares_of_the_lowest_empty_state_percent": {"O 2p": 46, "Cu 3d": 41, "Bi 6p": 5, "Bi 6s": 1, "the rest": 8}}, "structure": {"origin_choice": 2, "cell": {"a": 5.782, "c": 9.705}, "sites": [["Bi", "4a", 0, 0.25, 0.125], ["Cu", "8d", 0, 0, 0.5], ["O", "16f", 0.1434, 0.0293, 0.3254]], "relaxed_in": "r²SCAN", "starting_structure": "a calculated one, made by putting other elements into a structure from the Materials Project or the Crystallography Open Database and relaxing it with the learned potential PET-OMat"}, "ground_state": {"method": "r²SCAN", "program": "our DFT code", "energy_above_hull_meV_per_atom": 0, "magnetic_order": "antiferromagnetic"}, "notes_on_the_results": {"notes": ["The remaining notes are on the crystal's structure and ground state.", "In its magnetic order, a distortion strains the crystal by up to 1.6% and shifts atoms by up to 0.05 Å, which is averaged out in the structure that is given.", "Without a U, the gap in r²SCAN of a compound with moments on an open d shell can be several times too narrow."]}, "run_times": {"this_property": ["Our DFT code, r²SCAN single point with density of states (14 atoms, 6×6×6 k-mesh, 12×12×12 k-mesh for the density of states, spin-polarised): 1.7 min on 16 vCPUs (AMD EPYC)."]}}